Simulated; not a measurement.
{"formula": "MnPt2", "space_group": "I4_1/amd", "property": "magnetocrystalline anisotropy and orbital moments", "method": {"name": "r²SCAN with spin–orbit coupling, in the projected form, by second variation, summed by tetrahedra, without the spins' canting", "program": "dft", "known_error": "On 20 ferromagnetic metals in our tests, given their measured structures and orders, it had the measured easy direction for 16 and the anisotropy constant within a factor of two for 10, but another order can reverse its sign. r²SCAN has no unique form for spins that can tilt. On 60 random magnets with small cells, in the DFT code but with smearing, older PAW data and coarser k-meshes, the spin–orbit part in its multicollinear form, which we trust less, differed from the projected form's by a median of 21%, and had the other sign for 6."}, "notes": ["In the calculated order, spins are opposed in all of the Mn–Mn pairs at 2.82 Å and in none at 3.85 Å. The real crystal's pattern can be another.", "With so heavy an element, second variation can be a third off a self-consistent result.", "The anisotropy is for 0 K, and includes the dipolar energy. We haven't tested the orbital moments against measurements.", "An element's sites are numbered as they come in the structure.", "The remaining notes are on the crystal's structure and ground state.", "r²SCAN can give a metal moments that are too large, or that the real one lacks, and can choose the wrong order.", "r²SCAN's large moments on Mn made several metals' volumes over 5% too large in our tests."], "values": {"anisotropy_constant_MJ_per_m3": -2.21, "anisotropy_energy_meV_per_magnetic_atom": -0.62, "easy_plane_at_right_angles_to": "c", "direction_is_clear_of_the_k_point_error": true, "orbital_moments_μB": {"spins along c": {"Mn": 0.026, "Pt1": 0.005, "Pt2": 0.01}, "spins along a": {"Mn": 0.029, "Pt1": 0.005, "Pt2": 0.019}}}, "structure": {"origin_choice": 2, "cell": {"a": 3.897, "c": 23.581}, "sites": [["Mn", "8e", 0, 0.25, 0.2933], ["Pt", "8e", 0, 0.25, 0.1235], ["Pt", "8e", 0, 0.25, 0.7901]], "relaxed_in": "r²SCAN", "starting_structure": "a calculated one from the Alexandria database"}, "ground_state": {"method": "r²SCAN", "program": "dft", "energy_above_hull_meV_per_atom": 1, "magnetic_order": "antiferromagnetic"}, "notes_on_the_results": {"notes": ["Spin–orbit coupling is added to the collinear state by second variation. In r²SCAN the spin moments within atomic spheres are Mn ±4.06, Pt1 ±0.13, Pt2 ±0.09 μB.", "The spins lie in the plane at right angles to c. Along c they cost 0.62 meV per magnetic atom more, so K = −2.21 MJ/m³, to within about 0.24 from the k-points and how they are summed.", "In meV per magnetic atom, the energy along a less that along c is made of −0.51 from spin–orbit coupling in second variation with smearing, −0.02 from removing the smearing and −0.09 from the dipolar fields between the atoms (without a sample's shape). Half the change in each element's spin–orbit energy is Mn +0.17, Pt −0.51. That splits what two elements cause together equally between them, and would add up to the first part if second order were exact. Here the shares add up to −0.34, which is far from it, so they are at best a rough guide to which element causes the anisotropy.", "Orbital moments are means over a site's atoms, projected on orthogonalised (Löwdin) atomic orbitals, in second variation, and positive where parallel to the atom's spin.", "The dipolar part is summed over the spin density of the run without spin–orbit coupling. It leaves out each atom's field on itself, taking an atom to be all the points that lie nearest to it.", "In its projected form, r²SCAN sees the spin density only along the direction that is being tested, so a tilt of the spins away from that direction has no exchange field. Symmetry lets the spins cant when they lie along some of these directions. The projected form leaves out the energy of that canting, which can exceed the whole anisotropy, and reverse its sign.", "The finest k-mesh has 5,400 points. The directions' energies are summed on it by tetrahedra, which have no smearing but converge more slowly with the k-mesh. The density, the spin and orbital moments and the elements' shares have a Gaussian smearing of 0.1 eV. The PAW data and the cutoff, of 627 eV, are the defaults of the DFT code."]}, "run_times": {"this_property": ["r²SCAN single point (12 atoms, 200 k-points, spin-polarised): 63 s on 4 vCPUs (Intel Xeon).", "NumPy and SciPy, dipolar sum over the spin density: 12 s on 4 vCPUs (Intel Xeon).", "r²SCAN single point with force-theorem magnetic anisotropy, continued from the converged state, 3 runs (12 atoms, 200 k-points, spin-polarised): from 3.2 min to 21 min (5,400-point k-mesh for the non-self-consistent bands) on 4 vCPUs (Intel Xeon), summing to 33 min.", "Together these used 2.3 vCPU-hours."]}}